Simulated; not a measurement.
{"formula": "K3Tl2AgBr6", "space_group": "C2/m", "property": "Bader charges", "method": {"name": "r²SCAN+rVV10, with Bader's analysis of the density", "program": "our DFT code", "known_error": "In our tests on over 100 crystals, our DFT code's and VASP's mean charges of an element differed by 0.01 e in the median, and by about 0.3 e at most, in perchlorates, where our DFT code's match a calculation with all the electrons."}, "notes": ["A Bader charge is not an oxidation state: in a salt it's usually smaller, and in an alloy it also counts how the atoms share the space.", "Our own script averages the atoms' charges, and gives any maximum of the density on a bond between two like atoms of a non-metal or metalloid to those atoms.", "The values leave out spin–orbit coupling.", "The remaining notes are on the crystal's structure and ground state.", "r²SCAN+rVV10 puts Cu's and Ag's filled d levels too high, so such a compound's gap is typically 1 to 2 eV too narrow, and can close.", "With spin–orbit coupling a gap in r²SCAN+rVV10 is usually too narrow, so it needn't be nearer the real one than the gap without."], "structure": {"cell": {"a": 7.955, "b": 13.762, "c": 7.737, "beta": 110.12}, "sites": [["K", "2a", 0, 0, 0], ["K", "4g", 0, 0.3259, 0], ["Tl", "4h", 0, 0.1642, 0.5], ["Ag", "2d", 0, 0.5, 0.5], ["Br", "4i", 0.2794, 0, 0.739], ["Br", "8j", 0.233, 0.3462, 0.7395]], "relaxed_in": "r²SCAN+rVV10", "starting_structure": "a calculated one from the Alexandria database"}, "values": {"mean_charges_e": {"K": 0.83, "Tl": 0.66, "Ag": 0.55, "Br": -0.73}, "mean_basin_volumes_Å3": {"K": 21.8, "Tl": 32.4, "Ag": 22.1, "Br": 40.9}}, "ground_state": {"method": "r²SCAN+rVV10", "program": "our DFT code", "energy_above_hull_meV_per_atom": 48, "magnetic_order": "none"}, "run_times": {"this_property": ["Our DFT code, r²SCAN+rVV10 single point with Bader charges (12 atoms, 5×5×5 k-mesh): 16 s on 16 vCPUs (Intel Xeon)."]}}